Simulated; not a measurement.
{"formula": "CrMnRh4Ga2", "space_group": "P4/mmm", "property": "magnetic moments under pressure", "method": {"name": "r²SCAN, from cells of slightly less and more volume with the shape and atoms relaxed, at 0 K", "program": "dft", "known_error": "In our tests of r²SCAN on three strongly magnetic metals, the net moment's fall with pressure was within 12% of the measured one in two of them, but three times too small in YFe₂, and in 29 crystals whose d ln m/d ln V was 1 or more, another meta-GGA found no magnetic order in half, and typically differed by a factor of two in the rest."}, "notes": ["The remaining notes are on the crystal's structure and ground state.", "r²SCAN can give a metal moments that are too large, or that the real one lacks, and can choose the wrong order."], "caution": "The crystal's structure or ground state is in some doubt; see the notes after the results.", "structure": {"cell": {"a": 4.245, "c": 6.051}, "sites": [["Cr", "1a", 0, 0, 0], ["Mn", "1d", 0.5, 0.5, 0.5], ["Rh", "4i", 0, 0.5, 0.2463], ["Ga", "1b", 0, 0, 0.5], ["Ga", "1c", 0.5, 0.5, 0]], "relaxed_in": "r²SCAN", "starting_structure": "a calculated one from the Open Quantum Materials Database"}, "values": {"log_moment_slope_with_log_volume": 0.55, "hydrostatic_bulk_modulus_GPa": 203}, "ground_state": {"method": "r²SCAN", "program": "dft", "energy_above_hull_meV_per_atom": 0, "magnetic_order": "antiferromagnetic"}, "notes_on_the_results": {"notes": ["With 2% less and more volume (steps of 0.02 in ln V), and the shape and atoms relaxed, in the same magnetic order, the pressure changes by +4.27 and −3.86 GPa, which is a bulk modulus of 203 GPa. Each 1% of volume changes a by 0.33% and c by 0.33%.", "The integral of the spin density's size, which is 1.03 μB per atom, changes by −1.09% when squeezed and by +1.10% when stretched, so d ln m/d ln V is 0.55.", "The remaining notes are on the crystal's structure and ground state.", "In its magnetic order, a distortion shifts atoms by up to 0.02 Å, which is averaged out in the structure that is given."]}, "run_times": {"this_property": ["r²SCAN relaxation in a fixed cell, 5 runs (32 atoms, 192 k-points, spin-polarised): from 56 s to 67 s (both of those: 2 steps) on 16 vCPUs (AMD EPYC), summing to 5.0 min."]}}